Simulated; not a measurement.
{"formula": "CsFeIrO6", "space_group": "P312", "property": "relaxed structure and formation energy", "method": {"name": "r²SCAN+U (U = 2.5 eV on Fe)", "program": "The DFT code, and the DFT code for spin–orbit coupling, in r²SCAN's locally collinear form", "known_error": "On oxides and halides with a U in our tests, it missed measured formation enthalpies by 0.03 eV per atom and volumes by 1% on average. Its competing phases and elements may have used any of our builds. Put on one zero, their energies agreed within 0.13 meV per atom in nine of ten, but about one magnetic run in fifty ended in another state."}, "notes": ["A learned potential took the relaxation's first steps, and DFT finished it. No distortion of lower symmetry was looked for, except any that an order of spins or orbitals brings, so the crystal may be unstable against one.", "The hull is built from a list of measured and predicted phases of these elements, in the same method. Most of those were relaxed by a learned potential and then loosely by DFT, which in a few left the potential's cell as it was.", "The energies of the metals with a U, and of O₂, F₂ and Cl₂, each have a shift that is fitted to measured formation enthalpies.", "The formation energy is relative to bcc Cs, Fe's fitted energy, fcc Ir and O₂'s fitted energy.", "Our list of phases has no other structure of this formula, so none was compared.", "r²SCAN+U can choose the wrong magnetic order, or give one to a crystal that really has none."], "caution": "Some of these results are doubtful; see the notes after them.", "structure": {"cell": {"a": 5.264, "c": 6.471}, "sites": [["Cs", "1a", 0, 0, 0], ["Fe", "1d", "1/3", "2/3", 0.5], ["Ir", "1f", "2/3", "1/3", 0.5], ["O", "6l", 0.426, 0.0159, 0.6707]], "relaxed_in": "r²SCAN+U (U = 2.5 eV on Fe)", "before_relaxation": {"source": "a calculated one from the Alexandria database", "space_group": "P312", "cell": {"a": 5.308, "c": 6.625}, "sites": [["Cs", "1a", 0, 0, 0], ["Fe", "1d", "1/3", "2/3", 0.5], ["Ir", "1f", "2/3", "1/3", 0.5], ["O", "6l", 0.4081, 0.017, 0.6653]]}}, "values": {"formation_energy_eV_per_atom": -1.074, "energy_above_hull_meV_per_atom": 141, "band_gap_eV": 0.0, "states_at_fermi_level_per_eV_per_atom": 0.24, "unenhanced_sommerfeld_coefficient_mJ_per_K2_per_mol_of_atoms": 0.55, "density_g_per_cm3": 5.1, "volume_Å3_per_atom": 17.25, "magnetic_order": "antiferromagnetic", "kind_of_order_is_decided_in_this_method": false, "net_moment_μB_per_formula_unit": 0.0, "formation_energy_with_spin_orbit_eV_per_atom": -1.081, "band_gap_with_spin_orbit_eV": 0.0, "states_at_fermi_level_with_spin_orbit_per_eV_per_atom": null, "dimensions_of_bonding": 3, "is_polar": false, "nearest_neighbours_Å": {"Ir–O": 1.87, "Fe–O": 1.99, "Cs–O": 3.06}, "neighbours": {"Cs": "6 O at 3.06 Å [CsO₆ octahedron, angles 77 to 105°; 6 more O at 3.73 Å]", "Fe": "6 O at 1.99 Å", "Ir": "6 O at 1.87 Å", "O": "1 Ir at 1.87 Å, 1 Fe at 1.99 Å (Ir–O–Fe 104°) and 1 Cs at 3.06 Å"}, "shortest_distances_of_other_pairs_Å": {"Fe–Ir": 3.04}, "lowest_mixture_of_other_formulas": [{"formula": "CsIr2O6", "space_group": "Fd-3m", "share_of_atoms": 0.5, "formation_energy_eV_per_atom": -1.134, "structure_is_from": "Alexandria"}, {"formula": "Fe2O3", "space_group": "R-3c", "share_of_atoms": 0.278, "formation_energy_eV_per_atom": -1.703, "structure_is_from": "the Materials Project"}, {"formula": "CsO2", "space_group": "C2/c", "share_of_atoms": 0.167, "formation_energy_eV_per_atom": -1.056, "structure_is_from": "our own calculations"}, {"formula": "O2", "share_of_atoms": 0.056}], "energy_above_that_mixture_meV_per_atom": 141}, "notes_on_the_results": {"notes": ["The values with spin–orbit coupling rest on a further run, with no atom moved and the spins started along c. All the others leave it out. The states vary steeply with energy near the Fermi level, so their average can be far from the density at that level itself.", "The states at the Fermi level are averaged over about 0.1 eV. Its bands overlap so little that this average may be what gives it most of them, so they and the Sommerfeld coefficient are only rough.", "Through its 6 O, Fe shares edges with 3 Ir. Through its 6 O, Ir shares edges with 3 Fe. That count leaves out Cs.", "The magnetic order is undecided, since the lowest states are too close to rank with confidence.", "Occupations of the d shells' natural orbitals, out of 1 for each spin, with U = 2.5 eV on Fe: Fe, majority 0.99 × 3, 0.96 × 2 and minority 0.28 × 2, 0.12 × 2, 0.07.", "The electrons with a U may settle in several states, and this is the lowest that a search found in this cell.", "Any gap is under 0.05 eV, as the valence and conduction bands touch or nearly do. They are at most 0.01 eV apart.", "With spin–orbit coupling it has no gap, as the valence and conduction bands overlap by at least 0.04 eV. Without it there is none, as they touch.", "That build's U acts on slightly different orbitals, and its runs started from the ground state's moments, but not from its filling of the orbitals. Of the runs with and without the coupling, the DFT code warned, as it usually does for a metal with a U, that a state with another order of spins, orbitals or charges may be lower and have a gap.", "With spin–orbit coupling, Ir's spin density can point many ways within each atom, and r²SCAN has no unique form for that. The run with it takes the locally collinear form, which follows the spin's direction at each point. The gap and Ir's spin can depend strongly on that choice, and on the code. The projected form, which is the DFT code's default and takes only the spin along one axis, tends to give narrower gaps, and the multicollinear form wider ones. None is known to be the most accurate. We haven't tested this form's energies or densities of states against another code.", "The crystal comes out as a metal with its U, which suits insulators: a U favours moments, and an order of charges or orbitals that would open a gap can be missed.", "No value is given for the states at the Fermi level with spin–orbit coupling, since the states vary too steeply with energy there for an average to describe them."]}, "run_times": {"relaxation_and_ground_state": ["The learned potential PET-OMat, first guess at the structure, which DFT may not use (9 atoms): 16 s on 4 vCPUs (Intel Xeon).", "r²SCAN+U single point, 17 runs: from 6 s (18 atoms, 32 k-points, spin-polarised, light settings) to 19 s (18 atoms, 75 k-points, spin-polarised, light settings) on 4 vCPUs (AMD EPYC), summing to 3.3 min.", "r²SCAN+U single point, 10 runs (spin-polarised): from 9 s (18 atoms, 96 k-points, light settings) to 51 s (18 atoms, 324 k-points) on 16 vCPUs, summing to 3.4 min.", "r²SCAN+U search for the lowest filling of the orbitals, 2 runs (spin-polarised, light settings): 9 s (18 atoms, 12 k-points) and 10 s (9 atoms, 3×3×3 k-mesh) on 4 vCPUs (AMD EPYC).", "r²SCAN+U relaxation, 7 runs: from 13 s (9 atoms, 294 k-points, 8 steps) to 47 s (9 atoms, 240 k-points, spin-polarised, 9 steps) on 16 vCPUs, summing to 3.1 min.", "r²SCAN+U single point with band energies, 3 runs (18 atoms, 324 k-points, spin-polarised): from 26 s (bands at 21 k-points) to 34 s (bands at 19 k-points) on 16 vCPUs, summing to 88 s.", "r²SCAN+U single point with band energies (18 atoms, 75 k-points, bands at 10 k-points, with the density of states on a finer mesh, spin-polarised): 2.0 min on 16 vCPUs (Intel Xeon).", "r²SCAN+U+SOC single point with band energies (18 atoms, 75 k-points, bands at 10 k-points, with a search for the band edges over many further k-points, with the density of states on a finer mesh): 4.2 min on 16 vCPUs (Intel Xeon).", "Together these used 4.0 vCPU-hours."]}}